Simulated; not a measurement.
{"formula": "AlTiN2", "space_group": "P4/mmm", "property": "vacancy", "of": {"defect": "N vacancy", "site": ["N", "1b", 0, 0, 0.5], "charge": 0}, "method": {"name": "r²SCAN supercell, relaxed in a fixed cell", "program": "dft", "known_error": "In 25 pure metals the vacancy's energy was 0.3 eV from the measured one on average and up to 1.1 eV off; no alloy or metallic compound was checked, and of magnetic compounds only two oxides, whose O vacancies were 0.3 and 0.9 eV too high."}, "notes": ["It is in a supercell of 72 atoms that repeats every 9.3 Å.", "In the compound the chemical potential of N is at most its element's, and wherever it is lower, the vacancy costs less by as much.", "An element's sites are numbered in the order in which the structure lists them."], "caution": "The crystal's structure or ground state is in some doubt; see the notes after the results.", "structure": {"cell": {"a": 2.927, "c": 4.204}, "sites": [["Al", "1a", 0, 0, 0], ["Ti", "1d", 0.5, 0.5, 0.5], ["N", "1b", 0, 0, 0.5], ["N", "1c", 0.5, 0.5, 0]], "relaxed_in": "r²SCAN", "starting_structure": "an ordered model of a disordered alloy, made by putting other elements into a structure from the Materials Project or the Crystallography Open Database and relaxing it with the learned potential PET-OMat"}, "values": {"formation_energy_with_its_atom_put_in_its_element_eV": 3.19, "the_same_with_no_atom_moved_eV": 3.43, "element_as": "N₂ molecules", "change_of_net_moment_muB": 0.0}, "ground_state": {"method": "r²SCAN", "program": "dft", "energy_above_hull_meV_per_atom": 267, "magnetic_order": "none"}, "notes_on_the_results": {"notes": ["Of the sites that DFT relaxed, the cheapest is N1.", "Relaxing moves the nearest atoms: 4 Ti by 0.04 Å inwards on average; 2 Al by 0.02 Å inwards on average.", "A learned potential (PET-OMat) gave DFT its first guesses, and found no other low minimum by pushing the atoms around this vacancy. Also relaxed: N2, 0.53 eV higher (its largest move is Ti's 0.36 Å and its shortest new contact is Ti–Ti at 3.48 Å). That comparison is only on the relaxation's coarser k-points.", "The remaining notes are on the crystal's structure and ground state.", "Another structure of this formula, one from the Materials Project in space group R-3m, lies 50 meV per atom below the crystal."]}, "run_times": {"this_property": ["The learned potential PET-OMat, relaxations of a supercell with a vacancy (71 atoms, 2 defect positions): 47 s on 16 vCPUs (AMD EPYC).", "r²SCAN relaxation in a fixed cell, 4 runs (3×3×3 k-mesh): from 31 s (71 atoms, 6 steps) to 42 s (71 atoms, 7 steps) on 16 vCPUs (AMD EPYC), summing to 2.3 min.", "r²SCAN single point, 10 runs: from 11 s (4 atoms, 4,536 k-points) to 2.3 min (71 atoms, 252 k-points) on 16 vCPUs (AMD EPYC), summing to 7.5 min.", "r²SCAN single point (4 atoms, 486 k-points): 11 s on 4 vCPUs (AMD EPYC).", "Together these used 2.8 vCPU-hours.", "Its runs, timed or not, include those on the perfect crystal, but not any shared ones behind its element's energy."]}}